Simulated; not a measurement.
{"fragment": "N2O", "formula": "N2O", "covered_by": "C6H6*, 3 in the cell, or 1.7 a nm²", "abbreviations": {"C6H6": "benzene, C6H6"}, "face": "Mo(110)", "about": "Part of a network of reactions for the thermal atomic layer deposition of Mo on itself. The slab was cut from the crystal at rev-vdW-DF2's lattice (a = 3.149 Å), and is 6.7 Å thick, with its lowest 50% of atoms held. In rev-vdW-DF2's tests of this slab with Cl, CO and an adatom, a finer k-mesh than the energies' moved an energy of adsorption by up to 0.03 eV (1.5%), a wider cell (where the site was the same) by 0.02 eV (0.8%), and more held layers by 0.02 eV (0.9%), where the percentages are of those energies' mean size. ", "method": "Plane-wave PAW DFT in our DFT code. rev-vdW-DF2 made the structures and vibrations, from starts that learned potentials proposed, and r²SCAN+rVV10, optB88-vdW and RPBE are single points on those structures. optB88-vdW is close kin to rev-vdW-DF2, so their agreement shows little. RPBE has no dispersion, so it binds large fragments too weakly, to the slab and to each other. A star marks what is adsorbed. Energies are electronic, with no zero-point energy unless they say so. PET-MAD ran with D3 dispersion. The slab is Mo100, with its lowest 50 atoms held, in a cell of 1.75 nm² by 22.5 Å, with a dipole correction. Its k-mesh is 2×2 shifted for structures and 3×3 for energies, which are extrapolated from a Gaussian smearing of 0.2 eV. Each energy had a search for lower electronic states. rev-vdW-DF2's also tested for a magnet, and the other methods have spin only where it found one. In a bond or a structure the slab's atoms are marked (s) and the layer's (l), and z is from the slab's highest atom under the layer alone. Atoms count as bonded within 1.22 times the sum of their covalent radii plus 0.1 Å, and hollows of different stacking aren't told apart. Wavenumbers are with the slab held still, so by the reduced mass the stretch of a bond to one of its atoms is too low, by up to about half where that atom is much the lighter. The layer is held still too, so the stretch of a heavy atom's bond to one of its light atoms can be several times too low. The layer's copies are spectators, and whatever the equation names is added to them. Every structure has that same count, which stay whole on the slab but are arranged anew, and its energy is taken against the layer alone, as its own search arranged it, which needn't be the lowest way. What is added can squeeze the spectators into the rest of a small cell, which can cost more than on a wide face at this coverage. Only a metal atom that is added, bare or in a complex, may bond to spectators, and not if one of its ligands is their like. Any other bond to one counts as another species, and so as another step. Whether such a layer would form, or last at a process's temperature, isn't tested here.", "the_layer_alone_in_rev-vdW-DF2": {"copies_by_their_bonds": {"C to 1 Mo (×3); C to 2 Mo (×2); C to 3 Mo": 3}}, "known_errors": ["Against 9 binding energies of H, O and small molecules on Ru, Rh and Ir, derived from measurements, the mean absolute error was 0.33 eV (29% of the mean size) in rev-vdW-DF2, 0.49 (43%) in r²SCAN+rVV10, 0.33 (29%) in optB88-vdW and 0.29 (25%) in RPBE. In rev-vdW-DF2, all of them were too strong. RPBE's error is mostly that of NH₃ and two alkanes, which it binds too weakly or not at all. In rev-vdW-DF2, 7 differences between them of over 0.2 eV (0.61 on average) were 25% off, and 100% had the right sign. So rev-vdW-DF2 missed our pass mark (0.2 eV and 25%, with differences under 50% off and 85% right in sign). Trends between faces are barely tested. No measured case had a halogen, a precursor or a large ligand, or was on Mo or a compound.", "That check is of clean faces. Among spectators only two values were checked, water's binding among O on Ru and CO's barrier to burning among O on Rh (with 0.44 of a layer, against the measured 0.5), and the mean absolute error was 0.18 eV (20% of the mean size) in rev-vdW-DF2, 0.33 (37%) in r²SCAN+rVV10, 0.18 (21%) in optB88-vdW and 0.27 (30%) in RPBE. These are too few for a pass.", "A lower arrangement may exist. A fragment that is no step's reactant has seldom had such a start.", "Of 161 random states and tops on covered faces, a search twice as long from another seed found one lower by over 0.1 eV for 29 (18%), by 1.12 eV at most, and only a higher one for 25. It found one for 1 of the 2 that had none.", "In 14 random cases with no spin in the narrower cells, VASP's r²SCAN+rVV10 gave the saddles' heights over their two ends within 0.008 eV of this program's on average (1.0% of their mean size), and 0.04 eV at worst."], "search": "The learned potential PET-MAD relaxed 56 starts, and then 32 changes to the lowest. The starts brought the free molecule down onto the layer or into a hole in it, or took its poses from the clean face, so a lower form may lie behind a barrier. Some were set aside, as it broke up (11 starts). Another learned potential relaxed the lowest again. DFT relaxed 4 of the proposed structures.", "reaction": "N2O(g) → N2O*", "its_energy_eV": {"covered": {"rev-vdW-DF2": -3.01, "r²SCAN+rVV10": -3.26, "optB88-vdW": -3.04, "RPBE": -1.73, "range": "1.53 eV, 55% of their mean size (0.25 eV without RPBE)", "signs": "agree"}}, "entrance": "PET-MAD pressed the molecule through the layer onto the slab and lifted it off in several ways, and DFT relaxed only the highest point of the lowest one or two, with the height of its centre held and springs that keep its bonds from stretching far, which can raise it. A point whose layer then moved by over 0.8 Å is passed over, so the easiest way in may be lower. It lay 4.4 Å from the slab, and at -0.19 eV against the free molecule in rev-vdW-DF2. So no clear barrier over the gas was seen, but the potential may hide one further in.", "in_rev-vdW-DF2": {"bonded": "N to 3 Mo; N to 1 Mo; O to 2 Mo", "bonds_to_the_slab_Å": {"N1–Mo(s)": [2.01, 2.09, 2.2], "N2–Mo(s)": [2.23], "O3–Mo(s)": [2.06, 2.31]}, "own_bonds_Å": {"N1–N2": 1.33, "N2–O3": 1.51}, "bader_charge_e": -1.73, "bader_charges_e": {"N1": -0.83, "N2": -0.14, "O3": -0.76}, "work_function_eV": {"the_layer_alone": 3.73, "with_it": 3.89}, "wavenumbers_cm-1": "179 254 330 361 415 444 554 718 1094", "to_the_nearest_spectators_Å": ["O3–H(l) 2.14", "N2–H(l) 2.34", "N1–H(l) 2.99"], "structure_Å": "N1 0.00 0.00 1.15; N2 -0.47 1.02 1.85; O3 -1.94 0.85 1.60; Mo(s) -1.56 -0.71 -0.06; Mo(s) 1.31 -0.84 -0.12; Mo(s) 0.27 1.78 -0.11; Mo(s) -2.53 1.88 -0.09; H(l) -3.77 1.36 2.61; H(l) 0.58 2.99 2.55; H(l) -0.90 -2.48 2.55"}, "notes": ["On the clean face it relaxed to N2* + O*.", "Some of the clean face's values are from a cell of another width."], "doubts": ["Some of these results are doubtful; see the notes after them."], "notes_on_the_results": {"doubts": ["In rev-vdW-DF2 3 of 4 starts of N2O* didn't stay as they were. The lowest of those became N2* + O*, 2.53 eV below the given state, which may be short-lived.", "On PET-MAD 11 of 56 starts of N2O* broke up, so it may split where it reaches the slab, as most of those starts put it in a ready hole in the layer. Its state is only the lowest that stayed whole."]}, "run_times": ["a search for a fragment's layers with the learned potential PET-MAD (172 atoms): 2,164 s on 16 vCPUs (Intel Xeon).", "anneals by molecular dynamics, and relaxations with a learned potential, and not DFT (136 atoms): 90 s on one shared H100.", "relaxations with a learned potential, and not DFT, 2 runs (136 to 139 atoms): 2 s each on one shared H100.", "rev-vdW-DF2 relaxation of a slab in our DFT code, 8 runs (136 to 139 atoms): 226 to 1,123 s each on 16 vCPUs (AMD EPYC, Intel Xeon).", "rev-vdW-DF2 single point on a slab in our DFT code, with a search for lower electronic states, 5 runs (136 to 139 atoms): 68 to 1,660 s each on 16 vCPUs (AMD EPYC, Intel Xeon).", "a search for a fragment's poses with the learned potential PET-MAD (103 atoms): 1,418 s on 16 vCPUs (Intel Xeon).", "a search for a fragment's poses among spectators with the learned potential PET-MAD (139 atoms): 1,137 s on 16 vCPUs (Intel Xeon).", "r²SCAN+rVV10 single point on a slab in our DFT code, with a search for lower electronic states, 4 runs (136 to 139 atoms): 258 to 426 s each on 16 vCPUs (AMD EPYC, Intel Xeon).", "optB88-vdW single point on a slab in our DFT code, with a search for lower electronic states, 4 runs (136 to 139 atoms): 112 to 295 s each on 16 vCPUs (AMD EPYC, Intel Xeon).", "RPBE single point on a slab in our DFT code, with a search for lower electronic states, 4 runs (136 to 139 atoms): 91 to 119 s each on 16 vCPUs (AMD EPYC, Intel Xeon).", "rev-vdW-DF2 force constants of an adsorbate by finite differences in our DFT code (139 atoms): 976 s on 16 vCPUs (Intel Xeon).", "rev-vdW-DF2 relaxation with a molecule's height held in our DFT code, with the learned potential PET-MAD choosing the steps, 2 runs (139 atoms): 661 to 782 s each on 16 vCPUs (Intel Xeon).", "a run of our DFT code that needed more memory (139 atoms): 643 s on 16 vCPUs (Intel Xeon).", "rev-vdW-DF2 single point on a slab in our DFT code, with a search for lower electronic states (139 atoms): 265 s on 32 vCPUs (AMD EPYC)."]}